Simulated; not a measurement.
{"formula": "Lu2Ti2O5Se2", "space_group": "I4/mmm", "property": "orbital make-up of the electronic states", "method": {"name": "r²SCAN, with Löwdin's projections of the states", "program": "our DFT code", "known_error": "In our tests on 61 crystals, our DFT code and VASP agreed within 0.05 eV on a centre and 1 point on a share nine times in ten, but another choice of orbitals often changes a share by 10 to 60% of itself, and typically moves a centre by 0.1 eV, or by 0.3 for an early metal's d and 0.7 for a metal's p."}, "notes": ["Our DFT code projects the states on free atoms' orbitals, made orthogonal by Löwdin's method, and our own script averages over energy, so counts and shares are approximate.", "A shell's centre is the mean energy of the middle 80% of its filled states, over all its element's atoms, and its marks are the means around their 10% and 90% points. Its count includes its share of the bonds, so a formally empty shell has one too.", "What a shell has below the lowest energy that is counted, as in the 2s bands of N, O and F, is left out, so its count can be short.", "Energies are from the valence-band top, and states are counted down to −12 eV. A shell may have gaps between its marks, so its centre is a mean and needn't be a level. Weight in a distant band can pull a mark far out, and the centre too.", "The shares of the highest filled and the lowest empty state are means over any states that are degenerate with them. Those within 0.3 eV can differ, since a flatter band nearby can outweigh that state.", "The rest of the states lies in shells that aren't named, such as most elements' outer s, or in no orbital, as between the atoms. Most metals' empty p shells aren't projected on, so their neighbours' counts and shares take in part of that weight.", "The d shell of Lu is wide enough to take in part of the neighbours' states, so its weight in the filled states can be too high.", "r²SCAN puts Lu's filled 4f levels too high, so their centre is too shallow.", "These states are calculated without spin–orbit coupling, which would split Lu 4f and Se 4p."], "caution": "The crystal's structure or ground state is in some doubt; see the notes after the results.", "values": {"filled_shells": {"Lu 5d": {"electrons_per_atom": 1.5, "centre_eV": -3.55, "lower_mark_eV": -8.5, "upper_mark_eV": -0.9}, "Lu 4f": {"electrons_per_atom": 14.0, "centre_eV": -4.24, "lower_mark_eV": -4.4, "upper_mark_eV": -4.0}, "Ti 3d": {"electrons_per_atom": 2.0, "centre_eV": -5.58, "lower_mark_eV": -6.5, "upper_mark_eV": -3.3}, "O 2p": {"electrons_per_atom": 4.9, "centre_eV": -4.84, "lower_mark_eV": -6.3, "upper_mark_eV": -2.9}, "Se 4p": {"electrons_per_atom": 4.6, "centre_eV": -1.81, "lower_mark_eV": -4.0, "upper_mark_eV": -0.5}}, "shares_within_0.3_eV_of_the_valence_band_top_percent": {"Se 4p": 77, "O 2p": 8, "Lu 5d": 6, "Ti 3d": 2, "Lu 4f": 1, "the rest": 6}, "shares_within_0.3_eV_of_the_conduction_band_bottom_percent": {"Ti 3d": 94, "O 2p": 3, "Lu 5d": 3}, "shares_of_the_highest_filled_state_percent": {"Se 4p": 87, "Lu 5d": 7, "O 2p": 3, "Lu 4f": 1, "the rest": 2}, "shares_of_the_lowest_empty_state_percent": {"Ti 3d": 97, "Lu 5d": 3}}, "structure": {"cell": {"a": 3.754, "c": 24.126}, "sites": [["Lu", "4e", 0, 0, 0.3443], ["Ti", "4e", 0, 0, 0.0747], ["O", "2a", 0, 0, 0], ["O", "8g", 0, 0.5, 0.0946], ["Se", "4e", 0, 0, 0.2006]], "relaxed_in": "r²SCAN", "starting_structure": "a calculated one from the Alexandria database"}, "ground_state": {"method": "r²SCAN", "program": "our DFT code", "energy_above_hull_meV_per_atom": 15, "magnetic_order": "none"}, "notes_on_the_results": {"notes": ["The remaining notes are on the crystal's structure and ground state.", "In r²SCAN, a gap as narrow as this crystal's is often half the real one, or less."]}, "run_times": {"this_property": ["Our DFT code, r²SCAN single point with density of states (11 atoms, 8×8×8 k-mesh, 15×15×15 k-mesh for the density of states): 30 s on 16 vCPUs (Intel Xeon)."]}}